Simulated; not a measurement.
{"formula": "Sr4Pd3Zn", "space_group": "Pmm2", "property": "relaxed structure and formation energy", "method": {"name": "r²SCAN", "program": "dft", "known_error": "On alloys and other crystals with few anions or none in our tests, it missed measured formation enthalpies by 0.05 eV per atom and volumes by 1.5% on average. Its competing phases and elements may have used any of our builds. Put on one zero, their energies agreed within 0.13 meV per atom in nine of ten, but about one magnetic run in fifty ended in another state."}, "notes": ["A learned potential took the relaxation's first steps, and DFT finished it. No distortion of lower symmetry was looked for, except any that an order of spins or orbitals brings, so the crystal may be unstable against one.", "The hull is built from a list of measured and predicted phases of these elements, in the same method. Most of those were relaxed by a learned potential and then loosely by DFT, which in a few left the potential's cell as it was.", "In our tests the cohesive energies of 22 transition metals missed by 0.4 eV per atom on average, and a compound carries its elements' errors in proportion.", "The states at the Fermi level are averaged over about 0.1 eV.", "A label such as Sr1 counts that element's sites, in the structure's order.", "The formation energy is relative to fcc Sr (ferromagnetic in r²SCAN, unlike the real metal; the moments lower that metal by about 8 meV per Sr atom), fcc Pd (ferromagnetic in r²SCAN, unlike the real metal; the moments lower that metal by about 10 meV per Pd atom) and hcp Zn.", "Our list of phases has no other structure of this formula, so none was compared."], "values": {"formation_energy_eV_per_atom": -0.532, "energy_above_hull_meV_per_atom": 21, "cohesive_energy_eV_per_atom": 3.15, "band_gap_eV": 0.0, "states_at_fermi_level_per_eV_per_atom": 0.52, "unenhanced_sommerfeld_coefficient_mJ_per_K2_per_mol_of_atoms": 1.22, "density_g_per_cm3": 5.39, "volume_Å3_per_atom": 28.33, "magnetic_order": "none", "dimensions_of_bonding": 3, "is_polar": true, "nearest_neighbours_Å": {"Pd–Zn": 2.58, "Pd–Pd": 2.81, "Sr–Pd": 3.15}, "neighbours": {"Sr1": "3 Pd (2 at 3.15 and 1 at 3.29 Å), 4 Zn at 3.30 Å and 6 Sr at 4.08 Å", "Sr2": "5 Pd (1 at 3.19 and 4 at 3.33 Å), 2 Zn at 3.21 Å and 6 Sr (4 at 4.00 and 2 at 4.08 Å)", "Sr3": "7 Pd (4 at 3.21, 2 at 3.22 and 1 at 3.61 Å) and 6 Sr (2 at 3.79 and 4 at 4.00 Å)", "Sr4": "6 Pd at 3.20 Å, 1 Zn at 3.66 Å and 6 Sr (2 at 3.79 and 4 at 4.08 Å)", "Pd1 and Pd2": "2 Pd at 2.81 Å (107° apart) and 7 Sr at 3.19 to 3.29 Å", "Pd3": "2 Zn at 2.58 Å (122° apart) and 7 Sr (2 at 3.15, 4 at 3.33 and 1 at 3.61 Å)", "Zn": "2 Pd at 2.58 Å (122° apart) and 7 Sr (2 at 3.21, 4 at 3.30 and 1 at 3.66 Å)"}, "lowest_mixture_of_other_formulas": [{"formula": "Sr3Pd2", "space_group": "R-3", "share_of_atoms": 0.417, "formation_energy_eV_per_atom": -0.538, "structure_is_by_analogy": true}, {"formula": "Sr2Pd2Zn", "space_group": "Immm", "share_of_atoms": 0.417, "formation_energy_eV_per_atom": -0.606, "structure_is_from": "OQMD"}, {"formula": "Sr2PdZn", "space_group": "Amm2", "share_of_atoms": 0.167, "formation_energy_eV_per_atom": -0.461, "structure_is_from": "our own calculations"}], "energy_above_that_mixture_meV_per_atom": 21}, "structure": {"cell": {"a": 4.344, "b": 4.513, "c": 11.562}, "sites": [["Sr", "1a", 0, 0, 0], ["Sr", "1b", 0, 0.5, 0.2945], ["Sr", "1c", 0.5, 0, 0.5097], ["Sr", "1d", 0.5, 0.5, 0.7736], ["Pd", "1a", 0, 0, 0.7157], ["Pd", "1b", 0, 0.5, 0.5707], ["Pd", "1c", 0.5, 0, 0.1977], ["Zn", "1d", 0.5, 0.5, 0.0903]], "relaxed_in": "r²SCAN", "before_relaxation": {"source": "a calculated one from the Alexandria database", "space_group": "Pmm2", "cell": {"a": 4.391, "b": 4.513, "c": 11.609}, "sites": [["Sr", "1a", 0, 0, 0], ["Sr", "1b", 0, 0.5, 0.2931], ["Sr", "1c", 0.5, 0, 0.5082], ["Sr", "1d", 0.5, 0.5, 0.7744], ["Pd", "1a", 0, 0, 0.7171], ["Pd", "1b", 0, 0.5, 0.5694], ["Pd", "1c", 0.5, 0, 0.2005], ["Zn", "1d", 0.5, 0.5, 0.0873]]}}, "notes_on_the_results": {"notes": ["The relaxed crystal is itself among the listed phases, one from Alexandria.", "No lower state came from starting with parallel spins."]}, "run_times": {"relaxation_and_ground_state": ["The learned potential PET-MAD, first guess at the structure, which DFT may not use (8 atoms): 13 s on 4 vCPUs (AMD EPYC).", "r²SCAN single point, 5 runs (8 atoms): from 13 s (128 k-points, light settings) to 30 s (384 k-points) on 4 vCPUs (AMD EPYC), summing to 2.0 min.", "r²SCAN relaxation (8 atoms, 196 k-points, 5 steps): 17 s on 16 vCPUs (AMD EPYC).", "r²SCAN single point with band energies (8 atoms, 196 k-points, bands at 186 k-points): 16 s on 16 vCPUs (AMD EPYC).", "Together these used 18 vCPU-minutes."]}}